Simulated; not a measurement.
{"formula": "Sr2Pt4Ge3Si", "space_group": "P-4m2", "property": "electric field gradients and quadrupole couplings", "method": {"name": "r²SCAN", "program": "dft", "known_error": "These runs use's own PAW data, which differ from the ground state's."}, "notes": ["The gradients are for atoms at rest. Vzz is the tensor's principal value of largest size. A coupling is the size of eQVzz/h, for the isotope's tabulated quadrupole moment Q (Stone, IAEA, INDC(NDS)-0833, 2021). A site's number counts its element's sites in the structure's order.", "Spin–orbit coupling is left out, which can move the gradients at and beside Pt. In our tests it moved some heavy elements' by next to nothing, and Bi's in Bi₂Se₃ by over half."], "caution": "Some of these results are doubtful; see the notes after them.", "structure": {"cell": {"a": 4.382, "c": 10.086}, "sites": [["Sr", "2g", 0, 0.5, 0.2546], ["Pt", "1a", 0, 0, 0], ["Pt", "1b", 0.5, 0.5, 0], ["Pt", "2g", 0, 0.5, 0.6176], ["Ge", "1c", 0.5, 0.5, 0.5], ["Ge", "2g", 0, 0.5, 0.8716], ["Si", "1d", 0, 0, 0.5]], "relaxed_in": "r²SCAN", "starting_structure": "a calculated one from the Alexandria database"}, "values": {"sites": {"Sr": {"Vzz_1e21_V_per_m2": 0.76, "asymmetry": 0.56, "isotope": "87Sr", "quadrupole_coupling_size_MHz": 5.61, "highest_NQR_line_MHz": 0.911}, "Pt1": {"Vzz_1e21_V_per_m2": 8.01, "asymmetry": 0.0, "Vzz_axis": "along c"}, "Pt2": {"Vzz_1e21_V_per_m2": 8.2, "asymmetry": 0.0, "Vzz_axis": "along c"}, "Pt3": {"Vzz_1e21_V_per_m2": -1.94, "asymmetry": 0.42, "Vzz_axis": "at right angles to c"}, "Ge1": {"Vzz_1e21_V_per_m2": -7.91, "asymmetry": 0.0, "isotope": "73Ge", "quadrupole_coupling_size_MHz": 37.5, "highest_NQR_line_MHz": 6.25}, "Ge2": {"Vzz_1e21_V_per_m2": -0.96, "asymmetry": 0.04, "isotope": "73Ge", "quadrupole_coupling_size_MHz": 4.55, "highest_NQR_line_MHz": 0.758}, "Si": {"Vzz_1e21_V_per_m2": -3.03, "asymmetry": 0.0}}}, "ground_state": {"method": "r²SCAN", "program": "dft", "energy_above_hull_meV_per_atom": 21, "magnetic_order": "none"}, "notes_on_the_results": {"notes": ["At Pt3, a coarser mesh of k-points changes the gradient by 15%.", "By Löwdin's projections in the DFT code, Pt1's d orbitals hold 9.02 electrons, and dxy + dx²−y² − (dxz + dyz)/2 − dz² is −0.06, with z along the axis of Vzz; Pt2's d orbitals hold 9.02 electrons, and dxy + dx²−y² − (dxz + dyz)/2 − dz² is −0.06, with z along the axis of Vzz; Pt3's d orbitals hold 8.96 electrons, and dxy + dx²−y² − (dxz + dyz)/2 − dz² is +0.06, with z along the axis of Vzz. These counts move charge from anions to cations, so they compare only between sites with like neighbours, and to about 0.03 electron. A positive imbalance makes Vzz more positive, but uneven p orbitals, which aren't counted, often outweigh it.", "The gradient at Pt1, Pt2 and Pt3 is what is left of large parts that cancel.", "At Sr, Ge1, Ge2 and Si, a coarser mesh of k-points may change the gradient by up to a quarter, or by 0.04 × 10²¹ V/m² where it is small.", "We haven't compared a gradient at Pt1, Pt2 and Pt3 with measurement, so the known error doesn't cover it."]}, "run_times": {"this_property": ["r²SCAN single point with electric field gradients (10 atoms, 2,028 k-points): 6.9 min on 4 vCPUs (Intel Xeon).", "r²SCAN single point with electric field gradients on a coarser k-mesh as a check (10 atoms, 968 k-points): 43 s on 4 vCPUs (Intel Xeon).", "r²SCAN single point (10 atoms, 486 k-points): 37 s on 4 vCPUs (AMD EPYC).", "Together these used 33 vCPU-minutes."]}}